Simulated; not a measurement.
{"formula": "Ag3OsBr2Cl6", "space_group": "C2/m", "property": "Mössbauer parameters", "of": {"nucleus": "189Os"}, "method": {"name": "r²SCAN+rVV10", "program": "dft", "known_error": "These runs use the DFT code's usual PAW data, as the ground state did."}, "notes": ["The parameters are for atoms at rest. Velocities are for the γ ray of 36.2 keV. The coupling is eQVzz, for the ground level's tabulated quadrupole moment Q of +860 mb (Stone, IAEA, INDC(NDS)-0833, 2021).", "The hyperfine field rests on the calculated magnetic order, leaves out its orbital and dipolar parts, which can be as large, and isn't given as a value. It has hardly been tested at this nucleus, and may be several times off.", "The isomer shift is against a source of ¹⁸⁹Ir, from the density at the nucleus by a straight line that is fitted to the measured shifts of 5 sites. So few sites, none of them in an alloy, make the known error itself unsure, and three of them are complex ions, which we calculated in salts of our own choice. We haven't compared this nucleus's calculated couplings with measured ones.", "Spin–orbit coupling is left out, which can move the gradients at and beside Os. In our tests it moved some heavy elements' by next to nothing, and Bi's in Bi₂Se₃ by over half.", "The gradients are those of the magnetic state, whose order, uneven filling of the orbitals or slight distortion can give a site a gradient or an asymmetry that the structure's symmetry forbids.", "The gradient at Os depends on how its open d shell is filled, which spin–orbit coupling, left out here, can change. In our tests on four salts of Fe with nearly degenerate d orbitals, the splittings were mostly 1.6 to 3 times too large.", "The remaining notes are on the crystal's structure and ground state.", "Without a U, the gap in r²SCAN+rVV10 of a compound with moments on an open d shell can be several times too narrow.", "The magnetic orders were compared without spin–orbit coupling, which is strong on Os, and can change which is lowest.", "r²SCAN+rVV10 can choose the wrong magnetic order, or give one to a crystal that really has none."], "values": {"sites": {"Os": {"isomer_shift_mm_per_s": 0.68, "quadrupole_coupling_mm_per_s": -8.07, "Vzz_1e21_V_per_m2": -11.3, "asymmetry": 0.2, "Vzz_axis": "at 17° to its shortest bond (to Cl)", "contact_hyperfine_field_T": null}}}, "structure": {"cell": {"a": 14.041, "b": 7.203, "c": 5.707, "beta": 93.93}, "sites": [["Ag", "2a", 0, 0, 0], ["Ag", "4f", 0.25, 0.25, 0.5], ["Os", "2d", 0, 0.5, 0.5], ["Br", "4i", 0.1817, 0, 0.1974], ["Cl", "4i", 0.3739, 0, 0.7418], ["Cl", "8j", 0.0773, 0.2708, 0.7259]], "relaxed_in": "r²SCAN+rVV10", "starting_structure": "a calculated one from the Alexandria database"}, "ground_state": {"method": "r²SCAN+rVV10", "program": "dft", "energy_above_hull_meV_per_atom": 6, "magnetic_order": "antiferromagnetic"}, "notes_on_the_results": {"notes": ["At Os the calculation gives a contact hyperfine field of size 52.9 T.", "By Löwdin's projections in the DFT code, Os's d orbitals hold 6.33 electrons, and dxy + dx²−y² − (dxz + dyz)/2 − dz² is −0.17, with z along the axis of Vzz. These counts move charge from anions to cations, so they compare only between sites with like neighbours, and to about 0.03 electron. A positive imbalance makes Vzz more positive, but uneven p orbitals, which aren't counted, often outweigh it."]}, "run_times": {"this_property": ["r²SCAN+rVV10 single point with electric field gradients (24 atoms, 360 k-points, spin-polarised): 5.6 min on 16 vCPUs (Intel Xeon).", "r²SCAN+rVV10 single point with electric field gradients on a coarser k-mesh as a check (24 atoms, 180 k-points, spin-polarised): 5.7 min on 16 vCPUs (Intel Xeon).", "r²SCAN+rVV10 single point (24 atoms, 180 k-points, spin-polarised): 2.0 min on 16 vCPUs (Intel Xeon).", "Together these used 3.6 vCPU-hours."]}}